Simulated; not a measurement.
{"formula": "MnCo2Ni9", "space_group": "P4/mmm", "property": "magnetic moments under pressure", "method": {"name": "r²SCAN, from cells of slightly less and more volume with the shape and atoms relaxed, at 0 K", "program": "dft", "known_error": "In our tests of r²SCAN on three strongly magnetic metals, the net moment's fall with pressure was within 12% of the measured one in two of them, but three times too small in YFe₂, and in 29 crystals whose d ln m/d ln V was 1 or more, another meta-GGA found no magnetic order in half, and typically differed by a factor of two in the rest."}, "notes": ["The remaining notes are on the crystal's structure and ground state.", "r²SCAN puts the magnetic metals Cr, Fe and Co too low in energy beside many of their compounds, so one that has been made can seem unstable, most of all where that element is among its competing phases.", "r²SCAN can give a metal moments that are too large, or that the real one lacks, and can choose the wrong order."], "caution": "Some of these results are doubtful; see the notes after them.", "values": {"log_moment_slope_with_log_volume": 0.48, "hydrostatic_bulk_modulus_GPa": 206}, "structure": {"cell": {"a": 3.512, "c": 10.541}, "sites": [["Mn", "1a", 0, 0, 0], ["Co", "2g", 0, 0, 0.3356], ["Ni", "1c", 0.5, 0.5, 0], ["Ni", "2e", 0, 0.5, 0.5], ["Ni", "2h", 0.5, 0.5, 0.3353], ["Ni", "4i", 0, 0.5, 0.1718]], "relaxed_in": "r²SCAN", "starting_structure": "a calculated one from the Alexandria database"}, "ground_state": {"method": "r²SCAN", "program": "dft", "energy_above_hull_meV_per_atom": 15, "magnetic_order": "ferromagnetic"}, "notes_on_the_results": {"notes": ["With 2% less and more volume (steps of 0.02 in ln V), and the shape and atoms relaxed, in the same magnetic order, the pressure changes by +4.31 and −3.93 GPa, which is a bulk modulus of 206 GPa. Each 1% of volume changes a by 0.34% and c by 0.32%.", "The integral of the spin density's size, which is 1.37 μB per atom, changes by −1.00% when squeezed and by +0.91% when stretched, so d ln m/d ln V is 0.48. The net moment changes by −0.113 and +0.096 μB per formula unit.", "Its elastic constants didn't settle whether the structure is mechanically stable, and these results are for it with its symmetry kept."]}, "run_times": {"this_property": ["r²SCAN relaxation in a fixed cell, 7 runs (12 atoms, 726 k-points, spin-polarised): from 20 s (1 step) to 47 s (3 steps) on 16 vCPUs, summing to 3.7 min."]}}